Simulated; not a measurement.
{"formula": "TlAsF4", "space_group": "C2", "property": "electric field gradients and quadrupole couplings", "method": {"name": "r²SCAN", "program": "dft", "known_error": "In our tests on 74 crystals, 83 quadrupole couplings of various elements lay typically 10% from the measured ones, and within 25% four times in five, though small ones can be far off."}, "notes": ["The gradients are for atoms at rest. Vzz is the tensor's principal value of largest size. A coupling is the size of eQVzz/h, for the isotope's tabulated quadrupole moment Q (Stone, IAEA, INDC(NDS)-0833, 2021). A site's number counts its element's sites in the structure's order.", "Spin–orbit coupling is left out, which can move the gradients at and beside Tl. In our tests it moved some heavy elements' by next to nothing, and Bi's in Bi₂Se₃ by over half.", "We haven't compared a gradient at Tl with measurement, so the known error doesn't cover it.", "The remaining notes are on the crystal's structure and ground state.", "Without spin–orbit coupling, the gap in r²SCAN of a halide of Tl or Pb is typically about 10% too narrow.", "With spin–orbit coupling a gap in r²SCAN is usually too narrow, so it needn't be nearer the real one than the gap without."], "values": {"sites": {"Tl": {"Vzz_1e21_V_per_m2": 5.8, "asymmetry": 0.04}, "As": {"Vzz_1e21_V_per_m2": -24.4, "asymmetry": 0.14, "Vzz_axis": "along b", "isotope": "75As", "quadrupole_coupling_size_MHz": 183, "highest_NQR_line_MHz": 91.8}, "F1": {"Vzz_1e21_V_per_m2": 9.58, "asymmetry": 0.14}, "F2": {"Vzz_1e21_V_per_m2": 16.8, "asymmetry": 0.09}}}, "structure": {"cell": {"a": 7.922, "b": 4.746, "c": 6.311, "beta": 108.94}, "sites": [["Tl", "2a", 0, 0, 0], ["As", "2b", 0, 0.4923, 0.5], ["F", "4c", 0.1204, 0.5401, 0.8184], ["F", "4c", 0.1499, 0.7467, 0.4641]], "relaxed_in": "r²SCAN", "starting_structure": "a calculated one from the Alexandria database"}, "ground_state": {"method": "r²SCAN", "program": "dft", "energy_above_hull_meV_per_atom": 8, "magnetic_order": "none"}, "notes_on_the_results": {"notes": ["By Löwdin's projections, As's p orbital along the axis of Vzz holds 0.79 electrons, and the two across it 0.49 each on average. These counts move charge from anions to cations, so they compare only between sites with like neighbours, and to about 0.03 electron. In our tests such counts followed large changes of a gradient, but not always those of about 10%.", "The remaining notes are on the crystal's structure and ground state.", "The crystal lies 8 meV per atom above another structure of this formula, one built by analogy with a form of TlSbF₄, in space group P2_1/c."]}, "run_times": {"this_property": ["r²SCAN single point with electric field gradients (6 atoms, 320 k-points): 23 s on 4 vCPUs (Intel Xeon).", "r²SCAN single point (6 atoms, 320 k-points): 30 s on 4 vCPUs (Intel Xeon).", "Together these used 3.5 vCPU-minutes."]}}